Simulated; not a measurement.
{"formula": "Th2AlH4", "space_group": "I4/mcm", "property": "Seebeck coefficient against doping and temperature", "of": {"carriers": "electrons"}, "method": {"name": "Boltzmann equation at a constant relaxation time, on HSE06's bands with spin–orbit coupling, as our own script fitted them to its levels and r²SCAN's", "program": "The DFT code and BoltzTraP2 26.3.1", "known_error": "In our tests on five undoped semimetals at 300 K, it had the wrong sign in two, and missed the measured coefficients by 8 to 79 μV/K, while it gave another, Fe₂VAl, a false gap of about 1 eV. In later tests with the DFT code on ScAs and WSi₂, whose bands overlap by over 1 eV, it had the right signs, and missed their small coefficients by up to 7 μV/K. Our only test on a doped crystal whose bands overlap by over 0.1 eV in r²SCAN was Cu₃SbSe₄, which is really a semiconductor, and there it missed measured coefficients by up to 370 μV/K."}, "notes": ["Each mass is that of one parabolic band with as many electrons and the same conductivity or Seebeck coefficient. Those are of the electrons alone, and count the undoped crystal's own among them.", "The values without an axis are for grains of all orientations side by side.", "While one sign of carrier conducts, the coefficient depends on how the relaxation time changes with energy, and not on its length. The second set of values has scattering in proportion to the density of states, which in doped crystals missed measurements by more, nearly always falling short, and sometimes had the wrong sign. Among undoped semimetals it had the measured sign in CoSi, NbP, NbAs, TaAs and ScAs, but on r²SCAN's bands not in Fe₂VAl.", "Doping only moves the Fermi level in the static crystal's bands, which is crude at 10²¹ per cm³. Phonon drag and polarons are left out, and whether the crystal can be so doped or so heated isn't calculated."], "caution": "Some of these results are doubtful; see the notes after them.", "structure": {"cell": {"a": 7.645, "c": 6.501}, "sites": [["Th", "8h", 0.1646, 0.6646, 0], ["Al", "4a", 0, 0, 0.25], ["H", "16l", 0.1292, 0.6292, 0.35]], "relaxed_in": "r²SCAN", "starting_structure": "a calculated one from the Materials Project"}, "values": {"net_doping_per_cm3": [1e+18, 1e+19, 1e+20, 1e+21], "seebeck_coefficient_microvolt_per_K": {"300 K": [4, 4, 4, 3], "600 K": [7, 7, 7, 5], "900 K": [7, 7, 7, 4]}, "seebeck_coefficient_with_scattering_by_density_of_states_microvolt_per_K": {"300 K": [1, 1, 0, -4], "600 K": [2, 2, 2, 5], "900 K": [5, 5, 5, 10]}, "seebeck_coefficient_by_axis_microvolt_per_K": {"a": {"300 K": [1, 1, 1, 0], "600 K": [0, 0, 0, -1], "900 K": [-1, -1, -1, -4]}, "c": {"300 K": [8, 8, 8, 5], "600 K": [15, 15, 14, 13], "900 K": [17, 17, 17, 13]}}, "conductivity_over_relaxation_time_1e18_per_ohm_m_s": {"300 K": [260, 260, 260, 250], "600 K": [260, 260, 260, 250], "900 K": [260, 260, 260, 260]}, "conductivity_over_relaxation_time_by_axis_1e18_per_ohm_m_s": {"a": {"300 K": [210, 210, 210, 200], "600 K": [210, 210, 210, 210], "900 K": [210, 210, 210, 210]}, "c": {"300 K": [370, 370, 370, 340], "600 K": [370, 370, 370, 350], "900 K": [380, 380, 370, 350]}}, "undoped_seebeck_coefficient_microvolt_per_K": {"300 K": 4, "600 K": 7, "900 K": 7}, "undoped_seebeck_coefficient_with_scattering_by_density_of_states_microvolt_per_K": {"300 K": 1, "600 K": 2, "900 K": 5}, "undoped_seebeck_coefficient_by_axis_microvolt_per_K": {"a": {"300 K": 1, "600 K": 0, "900 K": -1}, "c": {"300 K": 8, "600 K": 15, "900 K": 17}}, "undoped_conductivity_over_relaxation_time_1e18_per_ohm_m_s": {"300 K": 260, "600 K": 260, "900 K": 260}, "undoped_conductivity_over_relaxation_time_by_axis_1e18_per_ohm_m_s": {"a": {"300 K": 210, "600 K": 210, "900 K": 210}, "c": {"300 K": 370, "600 K": 370, "900 K": 380}}, "undoped_carriers_of_each_sign_per_cm3": {"300 K": 1.6e+21, "600 K": 1.6e+21, "900 K": 1.7e+21}, "fermi_level_above_the_conduction_band_bottom_eV": {"300 K": [0.94, 0.94, 0.95, 1.02], "600 K": [0.94, 0.94, 0.95, 1.02], "900 K": [0.94, 0.94, 0.95, 1.02]}, "conductivity_mass_in_electron_masses": {"300 K": [0.4, 0.4, 0.4, 0.42], "600 K": [0.4, 0.4, 0.4, 0.42], "900 K": [0.41, 0.41, 0.41, 0.43]}, "seebeck_mass_in_electron_masses": {"300 K": [0.78, 0.78, 0.78, 0.88], "600 K": [0.84, 0.84, 0.86, 1.0], "900 K": [0.91, 0.91, 0.92, 1.0]}, "overlap_of_these_bands_eV": 1.28}, "ground_state": {"method": "r²SCAN", "program": "dft", "energy_above_hull_meV_per_atom": 43, "magnetic_order": "none"}, "notes_on_the_results": {"notes": ["The bands are r²SCAN's, corrected by a fit to HSE06's own levels at 96 k-points. Near the edges the fit misses a point that is left out of it by about 18 meV, on average.", "The bands have an overlap of 1.28 eV, against an overlap of 1.04 eV in r²SCAN with spin–orbit coupling. A narrow gap or an overlap can change much with the method, and these results with it. HSE06 places f bands only roughly, so these results would be unreliable if the narrow f bands of Th lay near a band edge, which this calculation doesn't tell.", "Within 0.3 eV of their bottom, the conduction bands have minima at the zone-boundary point k = (1, 0, 0) (one valley). Here k is in the reciprocal axes of the conventional cell. Valleys with a barrier of under 15 meV between them count as one.", "BoltzTraP2 interpolated the bands from 669 k-points that symmetry leaves distinct, and misses further points in and around the overlap by about 11 meV.", "If the real crystal has a gap, even HSE06 may leave it too narrow or closed, since the structure was relaxed without one, which can move the bonds that set it.", "The undoped crystal's own electrons and holes change the coefficient by 10 μV/K or more up to 10²¹ per cm³ at 300 K, up to 10²¹ at 600 K and up to 10²¹ at 900 K, and the second set's often at heavier doping and lower temperature too. Those values, of which some even have their sign reversed, hang on the overlap, and on giving electrons and holes the same relaxation time.", "The undoped values hang on the overlap, and the coefficient above all on the assumption that electrons and holes have the same relaxation time.", "No doping that was calculated gives the coefficient the carriers' own sign, so they have no power factor."]}, "run_times": {"this_property": ["r²SCAN+SOC single point with band energies, 10 runs (14 atoms, 256 k-points): from 9 s (bands at 8 k-points) to 42 s (bands at 159 k-points) on 16 vCPUs (AMD EPYC), summing to 3.8 min.", "Gaussian-process model of a hybrid's correction to the bands, 5 runs: 1 to 2 s each on 4 vCPUs (Intel Xeon), summing to 9 s.", "HSE06+SOC single point with band energies, 4 runs (14 atoms, 32 k-points, light settings): from 87 s (bands at 20 k-points) to 2.0 min (bands at 27 k-points) on 16 vCPUs (AMD EPYC), summing to 6.6 min.", "BoltzTraP2, band interpolation and Boltzmann transport (14 atoms, 12 bands, 669 irreducible k-points): 14 s on 4 vCPUs (Intel Xeon).", "BoltzTraP2, band interpolation and search for valleys (14 atoms, 12 bands, 669 irreducible k-points): 10 s on 4 vCPUs (Intel Xeon).", "Together these used 2.8 vCPU-hours."]}}